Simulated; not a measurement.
{"formula": "La2NICl2", "space_group": "C2/m", "property": "relaxed structure and formation energy", "method": {"name": "r²SCAN+rVV10", "program": "dft"}, "notes": ["A learned potential took the relaxation's first steps, and DFT finished it. No distortion of lower symmetry was looked for, except any that an order of spins or orbitals brings, so the crystal may be unstable against one.", "The values with spin–orbit coupling rest on a further run, with no atom moved. All the others leave it out.", "The hull is built from a list of measured and predicted phases of these elements, in the same method. Most of those were relaxed by a learned potential and then loosely by DFT, which in a few left the potential's cell as it was.", "A label such as La1 counts that element's sites, in the structure's order.", "Our list of phases has no other structure of this formula, so none was compared.", "The gap of a halide in r²SCAN+rVV10 is typically 25 to 35% too narrow, by our tests."], "structure": {"cell": {"a": 16.007, "b": 4.159, "c": 11.221, "beta": 116.54}, "sites": [["La", "4i", 0.0941, 0, 0.4531], ["La", "4i", 0.3695, 0, 0.2206], ["N", "4i", 0.0717, 0, 0.6484], ["I", "4i", 0.1413, 0, 0.0205], ["Cl", "4i", 0.2728, 0, 0.3903], ["Cl", "4i", 0.4392, 0, 0.7402]], "relaxed_in": "r²SCAN+rVV10", "before_relaxation": {"source": "a calculated one from the Open Quantum Materials Database", "space_group": "C2/m", "cell": {"a": 16.497, "b": 4.185, "c": 11.336, "beta": 117.34}, "sites": [["La", "4i", 0.0904, 0, 0.4526], ["La", "4i", 0.3693, 0, 0.2227], ["N", "4i", 0.0714, 0, 0.6472], ["I", "4i", 0.146, 0, 0.0195], ["Cl", "4i", 0.2785, 0, 0.3938], ["Cl", "4i", 0.4453, 0, 0.7401]]}}, "values": {"formation_energy_eV_per_atom": -2.331, "energy_above_hull_meV_per_atom": 55, "cohesive_energy_eV_per_atom": 5.22, "band_gap_eV": 2.26, "gap_is_direct": false, "least_direct_gap_eV": 2.57, "density_g_per_cm3": 4.87, "volume_Å3_per_atom": 27.85, "magnetic_order": "none", "formation_energy_with_spin_orbit_eV_per_atom": -2.328, "band_gap_with_spin_orbit_eV": 2.26, "least_direct_gap_with_spin_orbit_eV": 2.42, "dimensions_of_bonding": 3, "is_polar": false, "nearest_neighbours_Å": {"La–N": 2.37, "La–Cl": 2.88, "La–I": 3.32}, "neighbours": {"La1": "2 N at 2.37 Å (81° apart) and 5 Cl (2 at 2.88, 2 at 2.93 and 1 at 3.24 Å)", "La2": "2 N at 2.48 Å (114° apart), 2 Cl at 2.89 and 2.94 Å and 3 I (1 at 3.32 and 2 at 3.35 Å)", "N": "4 La (2 at 2.37 and 2 at 2.48 Å)", "I": "3 La (1 at 3.32 and 2 at 3.35 Å)", "Cl1": "4 La (2 at 2.93, 1 at 2.94 and 1 at 3.24 Å)", "Cl2": "3 La (2 at 2.88 and 1 at 2.89 Å)"}, "shortest_distances_of_other_pairs_Å": {"La–La": 3.61}, "lowest_mixture_of_other_formulas": [{"formula": "La2NCl3", "space_group": "Ibam", "share_of_atoms": 0.5, "formation_energy_eV_per_atom": -2.616, "structure_is_from": "the Materials Project"}, {"formula": "La2NI2Cl", "space_group": "Ibam", "share_of_atoms": 0.5, "formation_energy_eV_per_atom": -2.157, "structure_is_from": "our own calculations"}], "energy_above_that_mixture_meV_per_atom": 55}, "notes_on_the_results": {"notes": ["Through its 2 N and 5 Cl, La1 shares edges with 9 La, and a corner with 1 La. Through its 2 N, 3 I and 2 Cl, La2 shares edges with 8 La, and a corner with 1 La.", "The formation energy is relative to double hcp La, N₂ molecules, solid I₂ and Cl₂ molecules.", "No moments survive from a start with parallel spins.", "The band gap is indirect, from the zone-boundary point k = (0.5, 0.5, 0) to the zone-boundary point k = (1, 0, 0). The least direct gap lies at the zone-boundary point k = (1, 0, 0). Here k is in the reciprocal axes of the conventional cell."], "on_the_method": {"known_error": "On compounds with a large volume per atom in our tests, it missed measured formation enthalpies by 0.06 eV per atom and volumes by 1.7% on average. Its competing phases and elements may have used any of our builds. Put on one zero, their energies agreed within 0.13 meV per atom in nine of ten, but about one magnetic run in fifty ended in another state."}}, "run_times": {"relaxation_and_ground_state": ["The learned potential PET-MAD, first guess at the structure, which DFT may not use (12 atoms): 13 s on 4 vCPUs (AMD EPYC).", "r²SCAN+rVV10 single point, 2 runs (12 atoms): 13 s (24 k-points) and 35 s (36 k-points, spin-polarised) on 4 vCPUs (Intel Xeon).", "r²SCAN+rVV10 single point (12 atoms, 120 k-points): 11 s on 16 vCPUs (Intel Xeon).", "r²SCAN+rVV10 relaxation (12 atoms, 36 k-points, 7 steps): 19 s on 16 vCPUs (Intel Xeon).", "r²SCAN+rVV10 single point with band energies, 2 runs (12 atoms, 36 k-points): 5 s (bands at 32 k-points) and 8 s (bands at 86 k-points) on 16 vCPUs (AMD EPYC).", "r²SCAN+rVV10+SOC single point with band energies (12 atoms, 24 k-points, bands at 11 k-points): 19 s on 16 vCPUs (Intel Xeon).", "Together these used 21 vCPU-minutes."]}}